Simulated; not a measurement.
{"material": "amorphous SiO₂/largely crystalline HfO₂ with an oxide layer of 75% Ti and 25% Te", "family": "dipole layers between amorphous silica and largely crystalline hafnia", "design": {"dopant": "Ti", "codopant": "Te", "share": 25}, "added_cations_1e14_per_cm2": {"Te": 1.81, "Ti": 5.44}, "method": "Learned potentials made this structure. NEP89 quenched the two films, and PET-MAD relaxed them, and then, with every mass set to 25 u, melted the middle of the stack at 5000 K, held it at 3200 K for 4.5 ps, cooled it to 1400 K in 9 ps and then to 100 K, and relaxed it. r²SCAN at 500 eV (PAW, Γ point, dipole correction) then relaxed it for up to 12 steps, towards 0.12 eV/Å. Atoms tagged 0 stayed where the potentials put them, and those tagged 2 moved as one body. The undoped stacks' and crystalline oxides' values were calculated beforehand in the DFT code, with the same PAW files. A threshold shift is the vacuum step of a blank, which is the same stack with a layer of HfO₂, less this stack's.", "check_against_measurements": "This method missed its check: for six elements, differences between mean shifts were 0.32 V off, where 0.25 was allowed and predicting no change gives 0.44. That supports a large change's direction, and not its size. The other quantities are unchecked. No measured shift was compared for Te. Measured with Ti alone, in other stacks: about +0.25 V for 1 nm of its oxide (Maeng et al., Applied Physics Letters 96, 082905, 2010).", "limits": "There is no silicon channel, gate metal or fixed charge, and the layer was put at the interface by hand. The potentials have no explicit long-range electrostatics. PET-MAD's energies favour large dipoles more than r²SCAN's do, so it probably exaggerates differences between layers. The slab's free faces can set its gap. The melt's height is fixed by an assumed volume for each oxide, which the added thickness mostly repeats.", "note": "This is one small glass. Its step scatters from glass to glass by 0.6 to 1.2 V, depending on the layer, so only the mean of many is a prediction. A state's shares are as the DFT code divides it among the atoms, and another division would give other shares.", "zero_of_the_shifts": "The blank only adds HfO₂ to HfO₂, which should shift nothing, yet its vacuum step lies 0.26 ± 0.05 V from that of the stack with no layer, for an unknown cause. So the zero of these shifts is unsure by about that much, and those from the blank were mostly more negative than the measured ones.", "threshold_shift_of_all_cells_V": {"mean": -0.373, "standard_error": 0.063, "cells": 126, "mean_from_the_stack_with_no_layer": -0.104}, "r2SCAN": {"vacuum_step_hafnia_less_silica_eV": -0.836, "slab_gap_eV": 3.094, "highest_filled_state_shares": {"O": 0.95, "Si": 0.0, "Hf": 0.05, "Ti": 0.0, "Te": 0.0}, "lowest_empty_state_shares": {"O": 0.21, "Si": 0.0, "Hf": 0.05, "Ti": 0.72, "Te": 0.02}, "threshold_shift_V": -1.019, "largest_force_left_eV_per_angstrom": 0.085, "dopants": {"Te": {"effective_coordination_number": 3.07, "oxygen_bond_angstrom": 1.888, "share_of_its_oxygens_on_Si": 0.0, "share_of_its_oxygens_on_Hf": 0.5}, "Ti": {"effective_coordination_number": 4.9, "oxygen_bond_angstrom": 1.903, "share_of_its_oxygens_on_Si": 0.08, "share_of_its_oxygens_on_Hf": 0.76}}, "Si_O_Si_bridges": 45, "oxygens_on_one_Si": 6, "O_O_bonds": 0}, "structure_from_the_learned_potentials": {"cell_angstrom": [10.5, 10.5, 29.0], "elements": "O O O O O O O O O O Si O O Si O Si O Si Si Si O O Si O Si Si O O O O O O O O O Si Si Si Si O O O O Si Si Si Si O O O O O O Si O Si Si Si O Si Si O O O Si O O O O O O O Hf O O Hf O O O Hf Hf O Hf O Hf Hf Hf Hf O Hf O O Hf O O O Hf Hf Hf O O O O O O O O O O O O Hf Hf O Hf Hf O O O Hf O O Hf O O O O O Hf O O O O O O Hf O O Hf O O O O Hf Ti O O O O O O O O O Te O Ti O Ti O O O Ti Ti O Ti Te O", "tags": "000000101001100110010111001110000001011111110011010100101011101010111111111211222211112211212122112222211112221211221211111121212122122122112222111111111111111111111111", "positions_angstrom": [[5.554, 1.892, 6.146], [6.562, 4.452, 5.638], [10.26, 9.547, 7.584], [0.335, 1.472, 8.702], [4.855, 10.169, 7.511], [3.696, 0.195, 5.17], [9.636, 4.517, 11.544], [0.95, 10.071, 5.257], [0.986, 8.967, 12.826], [6.982, 8.707, 7.612], [5.445, 3.518, 6.44], [3.583, 7.447, 13.61], [4.68, 0.959, 11.366], [2.313, 3.588, 6.074], [0.058, 5.784, 7.849], [3.64, 6.964, 9.528], [2.463, 5.36, 12.276], [0.138, 5.9, 6.235], [1.889, 1.726, 8.306], [4.483, 7.726, 12.346], [4.656, 7.613, 8.416], [2.136, 7.002, 8.911], [0.449, 9.112, 14.418], [7.971, 3.743, 9.561], [2.177, 0.62, 5.63], [10.296, 10.442, 8.912], [7.079, 4.366, 11.98], [2.029, 0.741, 11.877], [8.499, 2.171, 11.515], [8.821, 9.131, 5.553], [3.919, 3.954, 5.982], [5.776, 3.847, 8.03], [0.394, 7.495, 5.885], [2.238, 0.575, 7.238], [6.264, 9.827, 5.37], [5.69, 10.194, 11.324], [7.304, 8.705, 5.998], [3.204, 1.552, 11.057], [0.866, 6.023, 9.235], [0.067, 6.433, 13.095], [8.843, 0.155, 9.651], [6.477, 5.829, 9.946], [3.707, 7.83, 10.91], [2.748, 4.614, 10.899], [7.601, 5.665, 6.08], [6.919, 4.729, 8.834], [8.591, 0.613, 11.198], [5.175, 9.198, 12.494], [7.612, 5.646, 7.703], [3.874, 5.412, 10.0], [9.173, 5.46, 5.634], [9.883, 0.216, 12.085], [2.057, 3.175, 7.622], [10.387, 9.056, 6.041], [0.746, 9.743, 10.091], [5.102, 0.3, 6.026], [6.836, 5.918, 11.531], [5.566, 8.991, 8.376], [1.438, 4.644, 9.91], [0.841, 10.118, 11.68], [8.314, 3.685, 11.154], [7.103, 7.134, 5.543], [5.647, 6.61, 12.317], [1.957, 2.213, 5.208], [9.767, 6.139, 11.741], [1.336, 4.87, 5.724], [5.775, 9.507, 9.878], [8.231, 6.72, 11.796], [3.207, 3.128, 11.323], [10.429, 6.721, 10.366], [2.912, 1.412, 9.488], [7.2, 0.035, 11.758], [6.64, 9.231, 19.887], [7.838, 4.304, 15.982], [7.962, 7.512, 20.243], [1.288, 7.208, 22.298], [1.797, 8.074, 17.902], [4.807, 4.839, 19.895], [8.288, 5.842, 23.773], [10.039, 4.543, 23.402], [4.791, 1.959, 22.3], [4.791, 5.839, 23.77], [9.907, 3.509, 19.811], [8.178, 2.447, 20.252], [0.949, 2.078, 14.819], [1.947, 6.386, 13.88], [6.537, 9.791, 23.4], [6.541, 4.546, 23.4], [7.012, 8.349, 18.107], [3.056, 3.85, 19.862], [6.537, 8.319, 22.008], [10.358, 5.013, 17.271], [1.288, 1.957, 22.302], [2.698, 2.738, 14.417], [1.287, 8.648, 23.823], [8.286, 0.59, 23.777], [3.215, 3.661, 16.134], [10.363, 8.976, 19.806], [10.036, 9.793, 23.401], [3.039, 3.068, 22.016], [10.039, 3.069, 22.014], [8.285, 8.648, 23.82], [4.792, 3.399, 23.827], [10.369, 10.259, 18.197], [10.067, 3.482, 14.792], [9.874, 2.176, 18.318], [2.949, 5.541, 18.485], [4.785, 0.59, 23.772], [10.039, 8.318, 22.01], [3.038, 8.32, 22.01], [1.578, 10.031, 19.962], [8.288, 7.207, 22.295], [4.917, 1.22, 18.519], [5.409, 0.602, 16.669], [4.788, 7.207, 22.296], [3.04, 4.543, 23.402], [9.855, 7.427, 18.587], [1.289, 5.838, 23.771], [6.506, 9.009, 15.146], [6.674, 3.981, 19.887], [3.367, 2.754, 18.158], [8.596, 9.967, 19.911], [1.015, 6.244, 18.467], [2.162, 5.234, 15.443], [8.289, 3.4, 23.827], [1.072, 4.693, 19.791], [10.036, 5.79, 21.815], [6.511, 5.599, 18.331], [8.289, 1.956, 22.302], [4.752, 2.344, 20.251], [1.288, 3.397, 23.83], [3.031, 0.541, 21.816], [6.281, 2.98, 18.167], [3.038, 5.792, 21.816], [10.034, 0.541, 21.817], [3.083, 8.781, 19.502], [4.788, 8.647, 23.824], [6.536, 0.541, 21.816], [1.324, 1.128, 18.406], [4.731, 7.482, 20.038], [1.285, 0.588, 23.774], [6.54, 5.791, 21.813], [6.541, 3.07, 22.013], [3.037, 9.794, 23.401], [8.031, 6.802, 18.501], [1.374, 2.252, 20.105], [6.787, 0.546, 18.88], [3.725, 9.725, 15.11], [8.306, 10.436, 16.791], [8.323, 6.938, 16.572], [4.69, 10.03, 19.686], [5.122, 3.066, 15.665], [1.497, 2.29, 16.667], [4.186, 7.929, 17.495], [9.474, 5.148, 15.576], [9.415, 8.742, 14.793], [8.062, 8.754, 16.087], [4.664, 5.214, 16.75], [8.618, 0.703, 18.417], [1.49, 8.109, 15.224], [2.934, 10.369, 17.767], [1.382, 7.443, 20.223], [6.15, 4.099, 16.68], [4.701, 6.239, 18.458], [0.715, 0.138, 14.833], [2.917, 8.831, 16.565], [5.393, 0.051, 14.91], [8.512, 4.899, 19.488]]}, "structure_after_r2SCAN": {"cell_angstrom": [10.5, 10.5, 29.0], "elements": "O O O O O O O O O O Si O O Si O Si O Si Si Si O O Si O Si Si O O O O O O O O O Si Si Si Si O O O O Si Si Si Si O O O O O O Si O Si Si Si O Si Si O O O Si O O O O O O O Hf O O Hf O O O Hf Hf O Hf O Hf Hf Hf Hf O Hf O O Hf O O O Hf Hf Hf O O O O O O O O O O O O Hf Hf O Hf Hf O O O Hf O O Hf O O O O O Hf O O O O O O Hf O O Hf O O O O Hf Ti O O O O O O O O O Te O Ti O Ti O O O Ti Ti O Ti Te O", "tags": "000000101001100110010111001110000001011111110011010100101011101010111111111211222211112211212122112222211112221211221211111121212122122122112222111111111111111111111111", "positions_angstrom": [[5.554, 1.892, 6.146], [6.562, 4.452, 5.638], [10.26, 9.547, 7.584], [0.335, 1.472, 8.702], [4.855, 10.169, 7.511], [3.696, 0.195, 5.17], [9.622, 4.57, 11.506], [0.95, 10.071, 5.257], [0.964, 8.994, 12.78], [6.982, 8.707, 7.612], [5.445, 3.518, 6.44], [3.569, 7.504, 13.597], [4.727, 1.018, 11.315], [2.313, 3.588, 6.074], [0.058, 5.784, 7.849], [3.63, 6.975, 9.521], [2.432, 5.421, 12.249], [0.138, 5.9, 6.235], [1.889, 1.726, 8.306], [4.466, 7.768, 12.329], [4.656, 7.613, 8.416], [2.132, 7.018, 8.89], [0.367, 9.201, 14.345], [7.949, 3.737, 9.573], [2.177, 0.62, 5.63], [10.296, 10.442, 8.912], [7.079, 4.413, 11.993], [2.082, 0.737, 11.844], [8.495, 2.206, 11.545], [8.821, 9.131, 5.553], [3.919, 3.954, 5.982], [5.776, 3.847, 8.03], [0.394, 7.495, 5.885], [2.238, 0.575, 7.238], [6.264, 9.827, 5.37], [5.713, 10.231, 11.296], [7.304, 8.705, 5.998], [3.233, 1.585, 11.035], [0.867, 6.042, 9.224], [0.012, 6.514, 13.039], [8.846, 0.176, 9.65], [6.45, 5.827, 9.933], [3.682, 7.852, 10.895], [2.735, 4.643, 10.896], [7.601, 5.665, 6.08], [6.919, 4.729, 8.834], [8.605, 0.655, 11.191], [5.15, 9.245, 12.444], [7.612, 5.646, 7.703], [3.864, 5.428, 9.992], [9.173, 5.46, 5.634], [9.928, 0.289, 12.044], [2.057, 3.175, 7.622], [10.387, 9.056, 6.041], [0.762, 9.746, 10.065], [5.102, 0.3, 6.026], [6.812, 5.951, 11.511], [5.566, 8.991, 8.376], [1.428, 4.665, 9.903], [0.87, 10.149, 11.642], [8.303, 3.717, 11.163], [7.103, 7.134, 5.543], [5.629, 6.649, 12.3], [1.957, 2.213, 5.208], [9.732, 6.195, 11.685], [1.336, 4.87, 5.724], [5.802, 9.518, 9.867], [8.199, 6.773, 11.732], [3.196, 3.157, 11.32], [10.418, 6.767, 10.324], [2.931, 1.435, 9.471], [7.222, 0.054, 11.75], [6.506, 9.38, 19.727], [7.7, 4.437, 15.818], [7.839, 7.658, 20.077], [1.164, 7.347, 22.13], [1.664, 8.239, 17.763], [4.687, 4.992, 19.74], [8.163, 5.981, 23.605], [9.914, 4.682, 23.234], [4.666, 2.098, 22.132], [4.666, 5.978, 23.602], [9.78, 3.655, 19.644], [8.052, 2.606, 20.092], [0.812, 2.174, 14.692], [1.887, 6.503, 13.811], [6.412, 9.93, 23.232], [6.416, 4.685, 23.232], [6.916, 8.511, 17.937], [2.921, 4.014, 19.714], [6.412, 8.458, 21.84], [10.197, 5.128, 17.143], [1.163, 2.096, 22.134], [2.53, 2.886, 14.276], [1.162, 8.787, 23.655], [8.162, 0.728, 23.609], [3.077, 3.773, 15.998], [10.236, 9.112, 19.646], [9.912, 9.932, 23.232], [2.914, 3.207, 21.848], [9.914, 3.208, 21.846], [8.161, 8.787, 23.652], [4.667, 3.538, 23.659], [10.232, 10.379, 18.033], [9.919, 3.571, 14.691], [9.749, 2.293, 18.169], [2.827, 5.707, 18.363], [4.66, 0.728, 23.604], [9.914, 8.457, 21.842], [2.914, 8.459, 21.842], [1.449, 10.182, 19.79], [8.163, 7.346, 22.127], [4.799, 1.379, 18.373], [5.283, 0.732, 16.524], [4.663, 7.346, 22.128], [2.915, 4.682, 23.234], [9.737, 7.559, 18.432], [1.164, 5.977, 23.603], [6.372, 9.138, 15.015], [6.55, 4.136, 19.74], [3.247, 2.918, 18.008], [8.468, 10.11, 19.754], [0.897, 6.391, 18.291], [2.002, 5.37, 15.388], [8.164, 3.539, 23.659], [0.933, 4.852, 19.624], [9.911, 5.929, 21.647], [6.386, 5.75, 18.162], [8.164, 2.095, 22.134], [4.633, 2.501, 20.092], [1.163, 3.536, 23.662], [2.906, 0.68, 21.648], [6.139, 3.142, 18.01], [2.914, 5.931, 21.648], [9.909, 0.68, 21.649], [2.968, 8.919, 19.362], [4.663, 8.786, 23.656], [6.411, 0.68, 21.648], [1.178, 1.251, 18.266], [4.628, 7.636, 19.897], [1.16, 0.727, 23.606], [6.415, 5.93, 21.645], [6.416, 3.209, 21.845], [2.912, 9.933, 23.233], [7.914, 6.938, 18.344], [1.244, 2.41, 19.942], [6.659, 0.697, 18.732], [3.631, 9.846, 14.957], [8.166, 10.584, 16.618], [8.203, 7.078, 16.422], [4.558, 10.184, 19.528], [4.978, 3.199, 15.504], [1.37, 2.413, 16.526], [4.058, 8.095, 17.406], [9.349, 5.249, 15.441], [9.32, 8.863, 14.673], [7.931, 8.883, 15.946], [4.509, 5.337, 16.619], [8.486, 0.828, 18.249], [1.394, 8.196, 15.152], [2.806, 10.527, 17.601], [1.26, 7.589, 20.059], [6.006, 4.242, 16.514], [4.584, 6.377, 18.318], [0.675, 0.216, 14.762], [2.802, 8.999, 16.445], [5.282, 0.189, 14.778], [8.38, 5.047, 19.331]]}, "run_times": ["melt and quench of 2 cells with the learned potential PET-MAD, 64 runs (168 atoms): 2,744 to 5,994 s each on 4 vCPUs (AMD EPYC, Intel Xeon).", "r²SCAN relaxation, 128 runs (168 atoms): 97 to 1,153 s each on 16 vCPUs (AMD EPYC, Intel Xeon).", "HSE06 single point, 4 runs (168 atoms): 422 to 689 s each on 16 vCPUs (AMD EPYC, Intel Xeon)."]}